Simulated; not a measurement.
{"series": "Core levels after a step on α-cristobalite SiO₂(101) with 4.9 single silanols per nm²: first SiHL₃ binds at O–H and loses L as HL; and in this step NH₃ replaces the grafted group's L with NH₂, releasing HL", "what_changes": "the ligand L", "about": "These values are gathered from the members' own records, and the series may have further members that aren't given here. A pair of members is compared in the methods that have both. The methods disagree on it if two put it in opposite orders, each by more than any stated margin, and it's otherwise too close to tell if one is within that margin. Signs are counted likewise. A percentage is null where the mean size is within the margin. Agreement between methods doesn't show that they're right.", "quantities": [{"quantity": "Si 2p3/2 binding energy from the clean face's vacuum level, in eV", "methods_and_checks": ["Plane-wave PAW DFT in VASP 6.6.1, as the difference of total energies with and without a core hole, corrected on a surface for the hole's periodic images. Each functional takes the same structure, which r²SCAN+rVV10 in our DFT code relaxed, mostly from a learned potential's proposal. Each element's binding energies are tied to one measured line, so the functionals' agreement on their size shows little, and it's their changes between members that test them. The runs have a frozen core, and on our test molecules r²SCAN's 2p shifts of Al, Si, P and S were on average 6 to 7% larger than all-electron PySCF's, by up to 0.6 eV, and some metals' were off by as large a share or more. A small shift whose initial- and final-state parts nearly cancel can be off by a larger one. A member with unlike atoms of an element gives the sort that its note names. Unless the quantity names an element, that atom can be of another element from one member to the next, as the one that binds comes first. Outside metals each face has its own zero, its vacuum level, so a change of binding energy between faces includes that of their potentials, and spectra wouldn't show it as it stands. Members can differ in their site and coverage, and their own records have the known errors."], "members": [{"member": "Cl", "note": "2p3/2 of Si in ClH3NSi, bonded to H, N and Cl, and to O of the surface; its sort is unchecked against measurements", "r²SCAN": 108.45, "HSE06": 108.5, "PBEsol": 108.29}, {"member": "NMe₂", "note": "2p3/2 of Si in C2H9N2Si, bonded to H and 2 N, and to O of the surface; its sort is unchecked against measurements", "r²SCAN": 107.59, "HSE06": 107.63, "PBEsol": 107.47}], "agreement": {"margin": 0.1, "all methods": {"on_each_member's_sign": {"agree": 2, "disagree": 0}, "on_each_pair's_order": {"agree": 1, "disagree": 0}}, "HSE06 against r²SCAN": {"on_each_member's_sign": {"agree": 2, "disagree": 0}, "on_each_pair's_order": {"agree": 1, "disagree": 0}, "mean_difference": 0.045, "mean_absolute_difference_as_percent_of_the_mean_size": 0.0, "mean_absolute_difference_in_changes_between_members_as_percent_of_their_mean_size": 1.2}, "PBEsol against r²SCAN": {"on_each_member's_sign": {"agree": 2, "disagree": 0}, "on_each_pair's_order": {"agree": 1, "disagree": 0}, "mean_difference": -0.14, "mean_absolute_difference_as_percent_of_the_mean_size": 0.1, "mean_absolute_difference_in_changes_between_members_as_percent_of_their_mean_size": 4.7}}}, {"quantity": "N 1s binding energy from the clean face's vacuum level, in eV", "methods_and_checks": ["Plane-wave PAW DFT in VASP 6.6.1, as the difference of total energies with and without a core hole, corrected on a surface for the hole's periodic images. Each functional takes the same structure, which r²SCAN+rVV10 in our DFT code relaxed, mostly from a learned potential's proposal. Each element's binding energies are tied to one measured line, so the functionals' agreement on their size shows little, and it's their changes between members that test them. The runs have a frozen core, and on our test molecules r²SCAN's 2p shifts of Al, Si, P and S were on average 6 to 7% larger than all-electron PySCF's, by up to 0.6 eV, and some metals' were off by as large a share or more. A small shift whose initial- and final-state parts nearly cancel can be off by a larger one. A member with unlike atoms of an element gives the sort that its note names. Unless the quantity names an element, that atom can be of another element from one member to the next, as the one that binds comes first. Outside metals each face has its own zero, its vacuum level, so a change of binding energy between faces includes that of their potentials, and spectra wouldn't show it as it stands. Members can differ in their site and coverage, and their own records have the known errors."], "members": [{"member": "Cl", "note": "1s of N in ClH3NSi, bonded to 2 H and Si; its sort is unchecked against measurements", "r²SCAN": 404.98, "HSE06": 405.0, "PBEsol": 404.99}, {"member": "NMe₂", "note": "1s of N in C2H9N2Si, bonded to 2 H and Si; its sort is unchecked against measurements", "r²SCAN": 404.81, "HSE06": 404.83, "PBEsol": 404.83}], "agreement": {"margin": 0.1, "all methods": {"on_each_member's_sign": {"agree": 2, "disagree": 0}, "on_each_pair's_order": {"agree": 1, "disagree": 0}}, "HSE06 against r²SCAN": {"on_each_member's_sign": {"agree": 2, "disagree": 0}, "on_each_pair's_order": {"agree": 1, "disagree": 0}, "mean_difference": 0.02, "mean_absolute_difference_as_percent_of_the_mean_size": 0.0, "mean_absolute_difference_in_changes_between_members_as_percent_of_their_mean_size": 0.0}, "PBEsol against r²SCAN": {"on_each_member's_sign": {"agree": 2, "disagree": 0}, "on_each_pair's_order": {"agree": 1, "disagree": 0}, "mean_difference": 0.015, "mean_absolute_difference_as_percent_of_the_mean_size": 0.0, "mean_absolute_difference_in_changes_between_members_as_percent_of_their_mean_size": 5.9}}}, {"quantity": "shift from the substrate's own line, of a surface atom that the species has changed, in eV", "methods_and_checks": ["Plane-wave PAW DFT in VASP 6.6.1, as the difference of total energies with and without a core hole, corrected on a surface for the hole's periodic images. Each functional takes the same structure, which r²SCAN+rVV10 in our DFT code relaxed, mostly from a learned potential's proposal. Each element's binding energies are tied to one measured line, so the functionals' agreement on their size shows little, and it's their changes between members that test them. The runs have a frozen core, and on our test molecules r²SCAN's 2p shifts of Al, Si, P and S were on average 6 to 7% larger than all-electron PySCF's, by up to 0.6 eV, and some metals' were off by as large a share or more. A small shift whose initial- and final-state parts nearly cancel can be off by a larger one. A member with unlike atoms of an element gives the sort that its note names. Unless the quantity names an element, that atom can be of another element from one member to the next, as the one that binds comes first. Outside metals each face has its own zero, its vacuum level, so a change of binding energy between faces includes that of their potentials, and spectra wouldn't show it as it stands. Members can differ in their site and coverage, and their own records have the known errors."], "members": [{"member": "Cl", "note": "1s of surface O bonded to Si, and to Si of the species; its sort is unchecked against measurements", "r²SCAN": 0.28, "HSE06": 0.26, "PBEsol": 0.31}, {"member": "NMe₂", "note": "1s of surface O bonded to Si, and to Si of the species; its sort is unchecked against measurements", "r²SCAN": -0.01, "HSE06": -0.04, "PBEsol": 0.03}], "agreement": {"margin": 0.1, "all methods": {"on_each_member's_sign": {"agree": 1, "disagree": 0, "too_close_to_tell": 1}, "on_each_pair's_order": {"agree": 1, "disagree": 0}}, "HSE06 against r²SCAN": {"on_each_member's_sign": {"agree": 1, "disagree": 0, "too_close_to_tell": 1}, "on_each_pair's_order": {"agree": 1, "disagree": 0}, "mean_difference": -0.025, "mean_absolute_difference_as_percent_of_the_mean_size": 17.2, "mean_absolute_difference_in_changes_between_members_as_percent_of_their_mean_size": 3.4}, "PBEsol against r²SCAN": {"on_each_member's_sign": {"agree": 1, "disagree": 0, "too_close_to_tell": 1}, "on_each_pair's_order": {"agree": 1, "disagree": 0}, "mean_difference": 0.035, "mean_absolute_difference_as_percent_of_the_mean_size": 24.1, "mean_absolute_difference_in_changes_between_members_as_percent_of_their_mean_size": 3.4}}}]}